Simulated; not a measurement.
{"formula": "Cs2NaBiCl6", "space_group": "Fm-3m", "property": "an insulator's band gap by Slater's half-occupation idea, a semilocal stand-in for GW", "method": {"name": "the DFT-1/2 method, starting from the crystal as relaxed in r²SCAN+rVV10", "program": "VASP 6.6.1; Quantum ESPRESSO 7.5 for the free atoms' tabulated potentials", "run_in": "PBEsol-1/2", "in_general": "Ferreira, Marques and Teles's method (2008) adds to PBEsol the change in an atom's potential on losing half an electron, cut off to give the widest gap. It is self-consistent, without spin–orbit coupling. Against Tran and Blaha's measured gaps (2017), ours average 0.3 eV too wide for 32 semiconductors (at worst 1.0), and too narrow for five wide-gap oxides (0.5), seven wide-gap halides (1.0), and copper(I) oxide and halides (0.9). Quantum ESPRESSO's atomic code gives that change in the potential, and VASP the levels. Our own scripts trim the change, add it to the PAW data, choose the shells and radii, and find the band edges.", "caveats": ["Its base functional and its rule for d shells were kept here partly because the alternatives overshot measured gaps further, and this crystal may have been among those compared."]}, "values": {"band_gap_in_PBEsol-1/2_in_eV": 5.21, "excess_of_the_least_direct_gap_over_the_band_gap_in_PBEsol-1/2_in_eV": 0.11}, "structure": {"cell": {"a": 10.767}, "sites": [["Cs", "8c", 0.25, 0.25, 0.25], ["Na", "4a", 0, 0, 0], ["Bi", "4b", 0.5, 0.5, 0.5], ["Cl", "24e", 0.2502, 0, 0]], "relaxed_in": "r²SCAN+rVV10", "starting_structure": "a measured one from the Crystallography Open Database"}, "notes_on_the_results": {"notes": ["Band gap in PBEsol-1/2, by VASP, on the structure that r²SCAN+rVV10 gave: 5.21 eV, indirect, from W to L. The least direct gap is 5.33 eV, at L.", "In plain PBEsol, the valence top's projection on the atoms' orbitals is 77% Cl p and 22% Bi s. Bi 6s held at least a quarter of the top at a later stage, once another shell had been corrected. Half an electron was taken from each of Cl 3p and Bi 6s.", "The radii were scanned on a coarser k-mesh, where plain PBEsol gives a gap of 3.64 eV. Each shell was scanned with the other kept shells corrected. With Cl 3p's potential cut off at 1.49, 1.74 and 2.04 Å, the gap is 5.06, 5.21 and 5.03 eV, against 3.79 without it, so 1.73 Å was taken, at the peak of a curve through those. With Bi 6s's potential cut off at 0.81, 0.94 and 1.10 Å, the gap is 5.19, 5.21 and 5.18 eV, against 5.04 without it, so 0.92 Å was taken, at the peak of a curve through those.", "With the correction, the projection is 74% Cl p and 25% Bi s at the valence top, and 64% Bi p and 15% Cl p at the conduction bottom. Spin–orbit coupling, which is left out, would lower a bottom of Bi p and narrow the gap.", "Band gap in r²SCAN+rVV10 itself, by our DFT code in the ground state: 4.18 eV, indirect, from W to L."]}, "run_times": {"this_calculation": ["VASP, PBEsol-1/2 ground state and band-edge search, with the coarser runs that choose the correction (10 atoms, 3×3×3 k-mesh): 3.2 min on 16 vCPUs (Intel Xeon)."]}}